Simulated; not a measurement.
{"formula": "Mg48Si34O85(OH)62", "space_group": "Pm", "property": "a first look at the mean thermal expansion and, from orthorhombic up, each axis's", "method": {"name": "quasi-harmonic phonons in a learned potential, starting from the crystal as relaxed in r²SCAN", "program": "the learned potential PET-OMat", "settings": {"potential": "PET-OMat"}, "in_general": "The potential, not DFT, relaxes the crystal, whose phonons are calculated with it pulled and pushed. Grüneisen's relation gives the expansion, at the volume of 0 K. A potential's phonons can change erratically with strain. Which axis expands most is often wrong. The potential gives the forces and stresses. Our own scripts relax the crystal and take its compliance and force constants by finite differences, phonopy interpolates those, and the scripts sum over the modes."}, "caution": "Some of these results are doubtful; see the notes after them.", "values": {"mean_linear_thermal_expansion_at_300_K_by_a_learned_potential_in_10⁻⁶/K": null, "mean_linear_thermal_expansion_from_300_to_1000_K_by_a_learned_potential_in_10⁻⁶/K": null, "mean_Grüneisen_parameter_at_300_K_by_a_learned_potential": null, "thermal_pressure_coefficient_at_300_K_by_a_learned_potential_in_MPa/K": null, "Reuss_bulk_modulus_at_300_K_by_a_learned_potential_in_GPa": null, "heat_capacity_at_constant_pressure_at_300_K_by_a_learned_potential_in_J/(K·mol_of_atoms)": null, "thermal_expansion_along_a_at_300_K_by_a_learned_potential_in_10⁻⁶/K": null, "thermal_expansion_along_b_at_300_K_by_a_learned_potential_in_10⁻⁶/K": null, "thermal_expansion_along_c_at_300_K_by_a_learned_potential_in_10⁻⁶/K": null}, "structure": {"cell": {"a": 7.27, "b": 9.238, "c": 43.406, "beta": 91.3}, "sites": [["Mg", "1a", 0, 0, 0], ["Mg", "1a", -0.0029, 0, 0.2498], ["Mg", "1a", 0.0213, 0, 0.1247], ["Mg", "1a", 0.827, 0, 0.6263], ["Mg", "1a", 0.8335, 0, 0.5017], ["Mg", "1a", 0.8597, 0, 0.7507], ["Mg", "1a", 0.9031, 0, 0.3765], ["Mg", "1a", 0.9339, 0, 0.8752], ["Mg", "1b", 0.0166, 0.5, 0.0623], ["Mg", "1b", 0.0154, 0.5, 0.1871], ["Mg", "1b", 0.8253, 0.5, 0.5641], ["Mg", "1b", 0.8377, 0.5, 0.6885], ["Mg", "1b", 0.8536, 0.5, 0.4391], ["Mg", "1b", 0.892, 0.5, 0.8131], ["Mg", "1b", 0.9496, 0.5, 0.3124], ["Mg", "1b", 0.9727, 0.5, 0.9375], ["Mg", "2c", -0.0111, 0.3341, 0.25], ["Mg", "2c", 0.0025, 0.3344, 1.0003], ["Mg", "2c", 0.0161, 0.1657, 0.0627], ["Mg", "2c", 0.0119, 0.1658, 0.1875], ["Mg", "2c", 0.0194, 0.3342, 0.125], ["Mg", "2c", 0.8278, 0.3342, 0.626], ["Mg", "2c", 0.8275, 0.1658, 0.5638], ["Mg", "2c", 0.8375, 0.1657, 0.6882], ["Mg", "2c", 0.8373, 0.3342, 0.5014], ["Mg", "2c", 0.8567, 0.3344, 0.7504], ["Mg", "2c", 0.8622, 0.1659, 0.4389], ["Mg", "2c", 0.893, 0.1664, 0.8125], ["Mg", "2c", 0.8975, 0.3342, 0.3759], ["Mg", "2c", 0.9341, 0.3353, 0.8753], ["Mg", "2c", 0.9551, 0.1659, 0.313], ["Mg", "2c", 0.9715, 0.1664, 0.9381], ["H", "1a", 0.1132, 0, 0.5456], ["H", "1a", 0.1179, 0, 0.6675], ["H", "1a", 0.1578, 0, 0.4242], ["H", "1a", 0.1645, 0, 0.7894], ["H", "1a", 0.2212, 0, 0.9146], ["H", "1a", 0.2366, 0, 0.2945], ["H", "1a", 0.2756, 0, 0.0395], ["H", "1a", 0.281, 0, 0.1664], ["H", "1a", 0.5619, 0, 0.5856], ["H", "1a", 0.5804, 0, 0.7119], ["H", "1a", 0.587, 0, 0.4576], ["H", "1a", 0.6449, 0, 0.8361], ["H", "1a", 0.6712, 0, 0.3316], ["H", "1a", 0.6984, 0, 0.9605], ["H", "1a", 0.7243, 0, 0.2044], ["H", "1a", 0.734, 0, 0.0826], ["H", "1b", 0.111, 0.5, 0.6065], ["H", "1b", 0.1257, 0.5, 0.4847], ["H", "1b", 0.1339, 0.5, 0.7284], ["H", "1b", 0.1989, 0.5, 0.8528], ["H", "1b", 0.1817, 0.5, 0.3573], ["H", "1b", 0.2567, 0.5, 0.9762], ["H", "1b", 0.2635, 0.5, 0.2309], ["H", "1b", 0.2839, 0.5, 0.1028], ["H", "1b", 0.5661, 0.5, 0.6487], ["H", "1b", 0.5674, 0.5, 0.5222], ["H", "1b", 0.6047, 0.5, 0.775], ["H", "1b", 0.6156, 0.5, 0.3942], ["H", "1b", 0.6686, 0.5, 0.8973], ["H", "1b", 0.6942, 0.5, 0.2648], ["H", "1b", 0.7237, 0.5, 0.0217], ["H", "1b", 0.7346, 0.5, 0.1435], ["H", "2c", 0.2227, 0.3266, 0.9148], ["H", "2c", 0.2253, 0.3276, 0.2947], ["H", "2c", 0.2567, 0.1709, 0.9784], ["H", "2c", 0.2768, 0.3265, 0.0419], ["H", "2c", 0.2635, 0.178, 0.2304], ["H", "2c", 0.2801, 0.3241, 0.1674], ["H", "2c", 0.2839, 0.1747, 0.1047], ["H", "2c", 0.5684, 0.1762, 0.5213], ["H", "2c", 0.562, 0.3249, 0.5839], ["H", "2c", 0.5657, 0.1739, 0.6465], ["H", "2c", 0.5789, 0.3272, 0.7092], ["H", "2c", 0.5871, 0.3217, 0.4583], ["H", "2c", 0.6046, 0.1703, 0.7727], ["H", "2c", 0.6272, 0.172, 0.3939], ["H", "2c", 0.6438, 0.3268, 0.8363], ["Si", "2c", 0.2076, 0.1657, 0.6068], ["Si", "2c", 0.2097, 0.3345, 0.5466], ["Si", "2c", 0.2144, 0.3343, 0.6672], ["Si", "2c", 0.2218, 0.1649, 0.4865], ["Si", "2c", 0.2306, 0.1655, 0.7274], ["Si", "2c", 0.2449, 0.3362, 0.4269], ["Si", "2c", 0.2564, 0.3353, 0.7872], ["Si", "2c", 0.3009, 0.1646, 0.8466], ["Si", "2c", 0.2926, 0.166, 0.3676], ["Si", "2c", 0.5657, 0.1646, 0.9031], ["Si", "2c", 0.5593, 0.3341, 0.3216], ["Si", "2c", 0.6057, 0.3354, 0.9626], ["Si", "2c", 0.6061, 0.1642, 0.2623], ["Si", "2c", 0.6266, 0.1654, 0.0223], ["Si", "2c", 0.6276, 0.3348, 0.2027], ["Si", "2c", 0.6373, 0.3344, 0.0825], ["Si", "2c", 0.6378, 0.1655, 0.1427], ["O", "1a", -0.0185, 0, 0.5442], ["O", "1a", -0.0138, 0, 0.6673], ["O", "1a", 0.027, 0, 0.4208], ["O", "1a", 0.033, 0, 0.7904], ["O", "1a", 0.0888, 0, 0.9147], ["O", "1a", 0.1046, 0, 0.295], ["O", "1a", 0.144, 0, 0.041], ["O", "1a", 0.1491, 0, 0.1673], ["O", "1a", 0.29, 0, 0.605], ["O", "1a", 0.3055, 0, 0.4853], ["O", "1a", 0.3115, 0, 0.7246], ["O", "1a", 0.3687, 0, 0.8383], ["O", "1a", 0.3642, 0, 0.3706], ["O", "1a", 0.4973, 0, 0.9113], ["O", "1a", 0.521, 0, 0.264], ["O", "1a", 0.5551, 0, 0.1448], ["O", "1a", 0.5453, 0, 0.0252], ["O", "1a", 0.6936, 0, 0.5843], ["O", "1a", 0.712, 0, 0.7102], ["O", "1a", 0.719, 0, 0.4578], ["O", "1a", 0.7773, 0, 0.836], ["O", "1a", 0.8032, 0, 0.3313], ["O", "1a", 0.8301, 0, 0.9599], ["O", "1a", 0.8558, 0, 0.2064], ["O", "1a", 0.8659, 0, 0.0831], ["O", "1b", -0.0057, 0.5, 0.4826], ["O", "1b", 0.0022, 0.5, 0.7288], ["O", "1b", 0.0671, 0.5, 0.8522], ["O", "1b", 0.0497, 0.5, 0.3576], ["O", "1b", 0.125, 0.5, 0.9778], ["O", "1b", 0.1315, 0.5, 0.231], ["O", "1b", 0.1522, 0.5, 0.1042], ["O", "1b", 0.2927, 0.5, 0.545], ["O", "1b", 0.2963, 0.5, 0.665], ["O", "1b", 0.3356, 0.5, 0.7827], ["O", "1b", 0.3297, 0.5, 0.4269], ["O", "1b", 0.4839, 0.5, 0.3214], ["O", "1b", 0.5262, 0.5, 0.967], ["O", "1b", 0.5442, 0.5, 0.2048], ["O", "1b", 0.5552, 0.5, 0.0848], ["O", "1b", 0.6978, 0.5, 0.6472], ["O", "1b", 0.6993, 0.5, 0.5213], ["O", "1b", 0.7363, 0.5, 0.7732], ["O", "1b", 0.7476, 0.5, 0.3939], ["O", "1b", 0.8003, 0.5, 0.8982], ["O", "1b", 0.825, 0.5, 0.2682], ["O", "1b", 0.8554, 0.5, 0.0216], ["O", "1b", 0.8663, 0.5, 0.1447], ["O", "1b", 0.9792, 0.5, 0.6058], ["O", "2c", -0.0118, 0.1661, 0.606], ["O", "2c", -0.0096, 0.3342, 0.5446], ["O", "2c", -0.0049, 0.3336, 0.6674], ["O", "2c", 0.0028, 0.1653, 0.4832], ["O", "2c", 0.0115, 0.1665, 0.7288], ["O", "2c", 0.0269, 0.3359, 0.4216], ["O", "2c", 0.0381, 0.3335, 0.7899], ["O", "2c", 0.0772, 0.1722, 0.3587], ["O", "2c", 0.0848, 0.1675, 0.8531], ["O", "2c", 0.0909, 0.3315, 0.9151], ["O", "2c", 0.0935, 0.333, 0.2945], ["O", "2c", 0.1246, 0.1667, 0.9781], ["O", "2c", 0.132, 0.1689, 0.2308], ["O", "2c", 0.1448, 0.3324, 0.0414], ["O", "2c", 0.1483, 0.3319, 0.1675], ["O", "2c", 0.152, 0.1678, 0.1044], ["O", "2c", 0.2909, 0.2588, 0.5782], ["O", "2c", 0.2936, 0.2417, 0.6381], ["O", "2c", 0.2975, 0.2405, 0.5185], ["O", "2c", 0.3054, 0.2588, 0.6981], ["O", "2c", 0.314, 0.2593, 0.4591], ["O", "2c", 0.3268, 0.2389, 0.7581], ["O", "2c", 0.3573, 0.2675, 0.8178], ["O", "2c", 0.3448, 0.2443, 0.4002], ["O", "2c", 0.4346, 0.2221, 0.8747], ["O", "2c", 0.4276, 0.244, 0.3439], ["O", "2c", 0.5069, 0.2681, 0.9317], ["O", "2c", 0.5089, 0.2653, 0.2879], ["O", "2c", 0.533, 0.2379, 0.9913], ["O", "2c", 0.537, 0.2353, 0.2295], ["O", "2c", 0.5493, 0.2603, 0.0512], ["O", "2c", 0.5512, 0.2624, 0.1705], ["O", "2c", 0.5554, 0.2393, 0.111], ["O", "2c", 0.6939, 0.3322, 0.5841], ["O", "2c", 0.6977, 0.1676, 0.647], ["O", "2c", 0.7001, 0.1681, 0.5212], ["O", "2c", 0.7109, 0.3326, 0.7098], ["O", "2c", 0.7186, 0.3311, 0.4579], ["O", "2c", 0.7366, 0.1666, 0.7728], ["O", "2c", 0.759, 0.167, 0.3943], ["O", "2c", 0.7755, 0.3316, 0.8357], ["O", "2c", 0.7825, 0.1675, 0.8972], ["O", "2c", 0.7752, 0.3281, 0.3302], ["O", "2c", 0.8244, 0.3335, 0.9603], ["O", "2c", 0.8243, 0.1639, 0.2674], ["O", "2c", 0.8458, 0.1663, 0.0215], ["O", "2c", 0.8467, 0.3347, 0.2058], ["O", "2c", 0.8572, 0.1658, 0.1444], ["O", "2c", 0.8567, 0.3339, 0.083]], "relaxed_in": "r²SCAN", "starting_structure": "a measured one from the Crystallography Open Database"}, "notes_on_the_results": {"notes": ["Thermal expansion, quasi-harmonic to first order, in the learned potential PET-OMat, which learned PBE: not settled, since on a structure that the potential relaxed and DFT didn't, the crystal's phonons, averaged over its pulls and pushes, have an imaginary mode of 74i cm⁻¹ at q = (0.19, 0.08, −0.25), which has 51% of its kinetic energy on O. It may be unstable, or turn so under a slight strain, but a potential can also invent such a mode. Here q is in the reciprocal axes of the conventional cell."]}, "run_times": {"this_calculation": ["The learned potential PET-OMat, relaxation (291 atoms): 8.9 min on 4 vCPUs (AMD EPYC).", "The learned potential PET-OMat, relaxation, and quasi-harmonic phonons in supercells (291-atom unit cell): 19 h on 16 vCPUs (AMD EPYC).", "Together these used 303 vCPU-hours."]}}